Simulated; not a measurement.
{"formula": "Li3Y3TiS8", "space_group": "R-3m", "property": "relaxed structure and formation energy", "method": {"name": "r²SCAN", "program": "dft", "known_error": "On compounds other than oxides and halides in our tests, it missed measured formation enthalpies by 0.06 eV per atom and volumes by 1.6% on average. Its competing phases and elements may have used any of our builds. Put on one zero, their energies agreed within 0.13 meV per atom in nine of ten, but about one magnetic run in fifty ended in another state."}, "notes": ["A learned potential took the relaxation's first steps, and DFT finished it. No distortion of lower symmetry was looked for, except any that an order of spins or orbitals brings, so the crystal may be unstable against one.", "The hull is built from a list of measured and predicted phases of these elements, in the same method. Most of those were relaxed by a learned potential and then loosely by DFT, which in a few left the potential's cell as it was.", "In our tests the cohesive energies of 22 transition metals missed by 0.4 eV per atom on average, and a compound carries its elements' errors in proportion.", "A label such as S1 counts that element's sites, in the structure's order.", "The formation energy is relative to bcc Li, hcp Y (ferromagnetic in r²SCAN, unlike the real metal; the moments lower that metal by about 40 meV per Y atom), ω-Ti (lower in r²SCAN than its usual form) and orthorhombic S₈.", "Our list of phases has no other structure of this formula, so none was compared.", "The gap in r²SCAN is typically 20 to 30% too narrow, by our tests."], "values": {"formation_energy_eV_per_atom": -1.979, "energy_above_hull_meV_per_atom": 19, "cohesive_energy_eV_per_atom": 5.01, "band_gap_eV": 1.44, "gap_is_direct": false, "least_direct_gap_eV": 1.46, "density_g_per_cm3": 3.14, "volume_Å3_per_atom": 20.86, "magnetic_order": "none", "dimensions_of_bonding": 3, "is_polar": false, "nearest_neighbours_Å": {"Ti–S": 2.48, "Li–S": 2.68, "Y–S": 2.7}, "neighbours": {"Li": "6 S (4 at 2.68 and 2 at 2.69 Å) [LiS₆ octahedron, angles 82 to 98°]", "Y": "6 S (2 at 2.70 and 4 at 2.73 Å) [YS₆ octahedron, angles 80 to 100°]", "Ti": "6 S at 2.48 Å [TiS₆ octahedron]", "S1": "3 Li at 2.69 Å and 3 Y at 2.70 Å", "S2": "1 Ti at 2.48 Å, 2 Li at 2.68 Å and 2 Y at 2.73 Å"}, "shortest_distances_of_other_pairs_Å": {"Li–Y": 3.78, "Li–Ti": 3.78, "Li–Li": 3.84, "Y–Y": 3.84, "Y–Ti": 3.84}, "lowest_mixture_of_other_formulas": [{"formula": "LiYS2", "space_group": "R-3m", "share_of_atoms": 0.8, "formation_energy_eV_per_atom": -2.123, "structure_is_from": "the Materials Project"}, {"formula": "TiS2", "space_group": "P-3m1", "share_of_atoms": 0.2, "formation_energy_eV_per_atom": -1.498, "structure_is_from": "the Materials Project"}], "energy_above_that_mixture_meV_per_atom": 19}, "structure": {"cell": {"a": 7.682, "c": 18.365}, "sites": [["Li", "9d", 0.5, 0, 0.5], ["Y", "9e", 0.5, 0, 0], ["Ti", "3a", 0, 0, 0], ["S", "6c", 0, 0, 0.2491], ["S", "18h", 0.152, 0.848, 0.0783]], "relaxed_in": "r²SCAN", "before_relaxation": {"source": "a calculated one from the Alexandria database", "space_group": "R-3m", "cell": {"a": 7.693, "c": 18.43}, "sites": [["Li", "9d", 0.5, 0, 0.5], ["Y", "9e", 0.5, 0, 0], ["Ti", "3a", 0, 0, 0], ["S", "6c", 0, 0, 0.2487], ["S", "18h", 0.1519, 0.8481, 0.0785]]}}, "notes_on_the_results": {"notes": ["Through its 6 S, Li shares edges with 4 Li, 4 Y and 2 Ti, and corners with 6 Y. Through its 6 S, Y shares edges with 4 Li, 4 Y and 2 Ti, and corners with 6 Li. Through its 6 S, Ti shares edges with 6 Li and 6 Y.", "No moments survive from a start with parallel spins.", "The band gap is indirect, from a point near k = (0.14, 0.07, 0.02) to Γ. At their nearest, the two edges' k-points lie 0.18 Å⁻¹ apart. The least direct gap lies at Γ. Here k is in the reciprocal axes of the conventional cell."]}, "run_times": {"relaxation_and_ground_state": ["The learned potential PET-MAD, first guess at the structure, which DFT may not use (15 atoms): 13 s on 4 vCPUs (AMD EPYC).", "r²SCAN single point, 2 runs (15 atoms): 15 s (3×3×3 k-mesh, spin-polarised) and 16 s (5×5×5 k-mesh) on 4 vCPUs (Intel Xeon).", "r²SCAN relaxation (15 atoms, 3×3×3 k-mesh, 5 steps): 21 s on 4 vCPUs (Intel Xeon).", "r²SCAN single point with band energies, 5 runs (15 atoms, 3×3×3 k-mesh): from 7 s (bands at 3 k-points) to 14 s (bands at 15 k-points) on 4 vCPUs (Intel Xeon), summing to 56 s.", "Together these used 8.1 vCPU-minutes."]}}